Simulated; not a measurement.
{"formula": "AgV(SO4)2", "space_group": "C2/m", "property": "band gap", "method": {"name": "HSE06, without phonons or spin–orbit coupling", "program": "dft", "known_error": "In our tests on seven magnetic oxides of Ti or V, HSE06's gap was 0.9 to 2.2 eV wider than the measured one."}, "notes": ["The least direct gap is taken within one spin.", "Excitations within a partly filled d shell can absorb light far below this gap.", "Coordinates of k are in the reciprocal axes of the conventional cell.", "The remaining notes are on the crystal's structure and ground state.", "r²SCAN+U can choose the wrong magnetic order, or give one to a crystal that really has none."], "caution": "The crystal's structure or ground state is in some doubt; see the notes after the results.", "structure": {"cell": {"a": 8.147, "b": 5.187, "c": 7.293, "beta": 88.98}, "sites": [["Ag", "2a", 0, 0, 0], ["V", "2c", 0, 0, 0.5], ["S", "4i", 0.3545, 0, 0.7153], ["O", "4i", 0.239, 0, 0.5628], ["O", "4i", 0.2786, 0, 0.8957], ["O", "8j", 0.0362, 0.2677, 0.3047]], "relaxed_in": "r²SCAN+U (U = 1 eV on V)", "starting_structure": "a calculated one from the Materials Project"}, "values": {"band_gap_eV": 2.79, "gap_type": "indirect, but nearly direct", "valence_top_at": "zone-boundary point k = (1, 0, 0)", "conduction_bottom_at": "zone-boundary point k = (1, 0, 0.5)", "least_direct_gap_eV": 2.81, "least_direct_gap_at": "zone-boundary point k = (1, 0, 0)", "sizes_of_the_largest_moments_within_atomic_spheres_μB": {"V": 1.57}}, "ground_state": {"method": "r²SCAN+U", "program": "dft", "energy_above_hull_meV_per_atom": 0, "band_gap_eV": 1.14, "magnetic_order": "ferromagnetic", "kind_of_order_is_decided_in_this_method": false}, "notes_on_the_results": {"notes": ["Both edges belong to the majority spin.", "The remaining notes are on the crystal's structure and ground state.", "The magnetic order is undecided, since the lowest states are too close to rank with confidence.", "The gap depends on the order: in r²SCAN+U and on the same k-points, another state, with opposed spins and no net moment, has a gap that is 0.38 eV wider."]}, "run_times": {"this_property": ["HSE06 single point with band energies (12 atoms, 48 k-points, bands at 4 k-points, spin-polarised): 49 s on 16 vCPUs (Intel Xeon)."]}}